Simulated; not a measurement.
{"formula": "Ca2Zn2P3", "space_group": "C2/m", "property": "Seebeck coefficient against doping and temperature", "of": {"carriers": "holes"}, "method": {"name": "Boltzmann equation at a constant relaxation time, on HSE06's bands with spin–orbit coupling, as our own script fitted them to its levels and r²SCAN's", "program": "The DFT code and BoltzTraP2 26.3.1", "known_error": "In our tests on 16 doped crystals with gaps under 1 eV in r²SCAN, it missed 66 measured coefficients by 20 μV/K in the median, and nine in ten by under 70. Our checks add no k-points between the lines that a note describes, so a value can occasionally be off by several times what they show, above all where many bands cross near an edge, as in a supercell."}, "notes": ["Each mass is that of one parabolic band with as many holes and the same conductivity or Seebeck coefficient. Those are of the holes alone, and count the undoped crystal's own among them.", "While one sign of carrier conducts, the coefficient depends on how the relaxation time changes with energy, and not on its length. The second set of values has scattering in proportion to the density of states, which in doped crystals missed measurements by more, nearly always falling short, and sometimes had the wrong sign.", "The highest power factor is sought among the dopings of 10¹⁷ to 10²¹ per cm³ that give the coefficient the carriers' own sign, and leave the Fermi level within 0.5 eV of the gap.", "Doping only moves the Fermi level in the static crystal's bands, which is crude at 10²¹ per cm³. Phonon drag and polarons are left out, and whether the crystal can be so doped or so heated isn't calculated."], "caution": "Some of these results are doubtful; see the notes after them.", "structure": {"cell": {"a": 15.193, "b": 4.037, "c": 11.211, "beta": 126.17}, "sites": [["Ca", "4i", 0.1105, 0, 0.4558], ["Ca", "4i", 0.2314, 0, 0.8328], ["Zn", "4i", 0.0904, 0, 0.1544], ["Zn", "4i", 0.4582, 0, 0.1863], ["P", "4i", 0.1159, 0, 0.9626], ["P", "4i", 0.3464, 0, 0.6977], ["P", "4i", 0.4259, 0, 0.3814]], "relaxed_in": "r²SCAN", "starting_structure": "a calculated one, made by putting other elements into a structure from the Materials Project or the Crystallography Open Database and relaxing it with the learned potential PET-OMat"}, "values": {"net_doping_per_cm3": [1e+18, 1e+19, 1e+20, 1e+21], "seebeck_coefficient_microvolt_per_K": {"300 K": [489, 293, 112, 11], "600 K": [561, 364, 170, 24], "900 K": [512, 401, 206, 42]}, "seebeck_coefficient_with_scattering_by_density_of_states_microvolt_per_K": {"300 K": [459, 264, 95, 6], "600 K": [537, 340, 151, 9], "900 K": [508, 378, 184, 15]}, "seebeck_coefficient_by_axis_microvolt_per_K": {"best conducting": {"300 K": [489, 293, 112, 16], "600 K": [562, 364, 171, 30], "900 K": [516, 403, 209, 45]}, "second": {"300 K": [489, 292, 112, -9], "600 K": [560, 362, 168, -6], "900 K": [530, 395, 198, 12]}, "third": {"300 K": [496, 297, 103, -6], "600 K": [552, 354, 156, 61], "900 K": [317, 389, 198, 149]}}, "conductivity_over_relaxation_time_1e18_per_ohm_m_s": {"300 K": [0.065, 0.64, 6.0, 37], "600 K": [0.059, 0.58, 5.6, 36], "900 K": [0.061, 0.54, 5.2, 34]}, "conductivity_over_relaxation_time_by_axis_1e18_per_ohm_m_s": {"best conducting": {"300 K": [0.14, 1.4, 13, 88], "600 K": [0.13, 1.3, 12, 86], "900 K": [0.14, 1.2, 12, 82]}, "second": {"300 K": [0.045, 0.45, 4.2, 20], "600 K": [0.041, 0.41, 3.9, 19], "900 K": [0.041, 0.37, 3.5, 18]}, "third": {"300 K": [0.006, 0.06, 0.55, 1.9], "600 K": [0.0053, 0.053, 0.48, 2.2], "900 K": [0.0061, 0.046, 0.43, 3.0]}}, "undoped_seebeck_coefficient_microvolt_per_K": {"600 K": 15, "900 K": 8}, "undoped_seebeck_coefficient_with_scattering_by_density_of_states_microvolt_per_K": {"600 K": 127, "900 K": 96}, "undoped_seebeck_coefficient_by_axis_microvolt_per_K": {"best conducting": {"600 K": 24, "900 K": 15}, "second": {"600 K": 112, "900 K": 73}, "third": {"600 K": -352, "900 K": -280}}, "undoped_conductivity_over_relaxation_time_1e18_per_ohm_m_s": {"600 K": 0.00076, "900 K": 0.028}, "undoped_conductivity_over_relaxation_time_by_axis_1e18_per_ohm_m_s": {"best conducting": {"600 K": 0.0017, "900 K": 0.062}, "second": {"600 K": 0.00045, "900 K": 0.017}, "third": {"600 K": 0.00016, "900 K": 0.0054}}, "undoped_carriers_of_each_sign_per_cm3": {"600 K": 6600000000000000.0, "900 K": 2.7e+17}, "fermi_level_below_the_valence_band_top_eV": {"300 K": [-0.09, -0.03, 0.06, 0.4], "600 K": [-0.22, -0.1, 0.04, 0.4], "900 K": [-0.37, -0.2, 0.0, 0.39]}, "conductivity_mass_in_electron_masses": {"300 K": [0.44, 0.44, 0.47, 0.77], "600 K": [0.48, 0.48, 0.5, 0.79], "900 K": [0.52, 0.53, 0.55, 0.82]}, "seebeck_mass_in_electron_masses": {"300 K": [0.97, 0.96, 0.89, 0.37], "600 K": [0.85, 0.84, 0.79, 0.41], "900 K": [0.76, 0.76, 0.73, 0.47]}, "highest_power_factor_over_relaxation_time_1e10_W_per_m_K2_s": {"300 K": 8.2, "600 K": 16, "900 K": 23}, "doping_at_that_power_factor_per_cm3": {"300 K": 5e+19, "600 K": 1e+20, "900 K": 1e+20}, "seebeck_coefficient_at_that_power_factor_microvolt_per_K": {"300 K": 156, "600 K": 170, "900 K": 174}, "gap_of_these_bands_eV": 0.98}, "ground_state": {"method": "r²SCAN", "program": "dft", "energy_above_hull_meV_per_atom": 14, "magnetic_order": "none"}, "notes_on_the_results": {"notes": ["The bands are r²SCAN's, corrected by a fit to HSE06's own levels at 41 k-points. Near the edges the fit misses a point that is left out of it by about 5 meV, on average.", "The bands have a gap of 0.98 eV, against a gap of 0.60 eV in r²SCAN with spin–orbit coupling. HSE06 was made self-consistent on a thin k-mesh, which can widen a narrow gap by about 0.05 eV.", "Within 0.3 eV of their top, the valence bands have maxima at the zone-boundary point k = (1, 0, 0) (one valley). Here k is in the reciprocal axes of the conventional cell. Valleys with a barrier of under 15 meV between them count as one. Where two bands cross, the interpolation can make the crossing look like a valley.", "The sums count the calculated bands' states within 1.2 eV of the band edges, with BoltzTraP2's limit on the Fermi function's argument (fd._FD_XMAX) set to 60. For the second set, our script finds the mean squared velocity at each energy in bins of 0.005 meV, on up to eight randomly shifted k-meshes.", "BoltzTraP2 interpolated the bands from 889 k-points that symmetry leaves distinct, and misses further points near the edges by about 1 meV. The crystal's lattice planes lie up to 9.1 Å apart, so each k-point near a band edge was put on a line of 12 across the zone, at right angles to those planes. As a check, the sums were repeated with lines of half as many, and with a Fourier series that is smoother from one line to the next, each time with other random shifts. That changes the given tables of Seebeck coefficients and conductivities by 2% or less, with a coefficient's size taken as at least 86 μV/K and at most 500.", "The undoped crystal's own electrons and holes change the coefficient by 10 μV/K or more up to 10¹⁸ per cm³ at 900 K, and the second set's often at heavier doping and lower temperature too. Those values hang on the gap, and on giving electrons and holes the same relaxation time.", "The undoped values hang on the gap, and the coefficient above all on the assumption that electrons and holes have the same relaxation time. At 600 K they hold only for a perfect crystal, since a real one's defects can outnumber so few carriers. At 300 K so few carriers cross the gap that they aren't given.", "The values without an axis are for grains of all orientations side by side. In so low a symmetry the axes are the conductivity's principal ones, which are found anew at each doping and temperature. It can conduct under 5% as well along the third as it does at best, so the coefficient there is of little use, and a few carriers of the other sign can set it.", "The remaining notes are on the crystal's structure and ground state.", "At its size, the gap in r²SCAN is typically 20 to 40% too narrow, by our tests, and can be under half the real one."]}, "run_times": {"this_property": ["r²SCAN+SOC single point with band energies, 7 runs (14 atoms, 81 k-points): from 14 s (bands at 14 k-points) to 70 s (bands at 43 k-points) on 16 vCPUs, summing to 4.9 min.", "Gaussian-process model of a hybrid's correction to the bands, 3 runs: 1 s each on 4 vCPUs (Intel Xeon), summing to 3 s.", "HSE06+SOC single point with band energies, 2 runs (14 atoms, 24 k-points, light settings): 95 s (bands at 12 k-points) and 2.2 min (bands at 18 k-points) on 16 vCPUs (AMD EPYC).", "r²SCAN+SOC single point with band energies, 4 runs (14 atoms, 81 k-points): from 1.9 min (bands at 123 k-points) to 2.3 min (bands at 122 k-points) on 16 vCPUs (Intel Xeon), summing to 8.2 min.", "BoltzTraP2, band interpolation and Boltzmann transport, 3 runs (14 atoms, 8 bands): from 23 s to 51 s (both of those: 889 irreducible k-points) on 4 vCPUs (AMD EPYC), summing to 2.0 min.", "BoltzTraP2, band interpolation and search for valleys (14 atoms, 8 bands, 405 irreducible k-points): 16 s on 4 vCPUs (AMD EPYC).", "Together these used 4.6 vCPU-hours."]}}